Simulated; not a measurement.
{"formula": "MnNiPdAl", "space_group": "I-4m2", "property": "plasma frequency and Fermi velocity", "method": {"name": "r²SCAN", "program": "The DFT code and BoltzTraP2 26.3.1", "known_error": "In our tests on 28 metals, its plasma frequencies missed the measured ones by 13% in the median and were mostly too high, most of all in the magnets Fe and FeSn, at 1.7 and 2.6 times the measured."}, "notes": ["BoltzTraP2 interpolated the bands from 349 irreducible k-points. The sums over the Fermi surface are at 300 K, without spin–orbit coupling. The plasma frequency is Drude's, unscreened. All electrons are taken to have one mean free path λ, which isn't calculated. Correlations that make electrons heavier are left out.", "These are the figures of the magnetic order that is given, and can change much with that order.", "The remaining notes are on the crystal's structure and ground state.", "r²SCAN can give a metal moments that are too large, or that the real one lacks, and can choose the wrong order."], "values": {"plasma_frequency_eV": 6.75, "rms_fermi_velocity_1e5_m_per_s": 7.94, "resistivity_times_mean_free_path_1e-16_ohm_m2": 9.3, "lowest_plasma_frequency_eV": 6.06, "highest_plasma_frequency_eV": 7.97, "resistivity_times_mean_free_path_along_best_axis_1e-16_ohm_m2": 6.15, "resistivity_times_mean_free_path_along_worst_axis_1e-16_ohm_m2": 12.5, "spin_polarisation_of_current_percent": 55}, "structure": {"cell": {"a": 4.023, "c": 6.589}, "sites": [["Mn", "2a", 0, 0, 0], ["Ni", "2c", 0, 0.5, 0.25], ["Pd", "2d", 0, 0.5, 0.75], ["Al", "2b", 0, 0, 0.5]], "relaxed_in": "r²SCAN", "starting_structure": "a calculated one from the Alexandria database"}, "ground_state": {"method": "r²SCAN", "program": "dft", "energy_above_hull_meV_per_atom": 58, "magnetic_order": "ferromagnetic"}, "notes_on_the_results": {"notes": ["The plasma frequency is 6.06 eV in the ab plane and 7.97 along c, with a root mean square of 6.75.", "The resistivity times λ is 12.5 × 10⁻¹⁶ Ω m² in the ab plane and 6.15 along c, with a harmonic mean of 9.30.", "The mean plasma frequency is 5.95 eV for the majority spin and 3.21 eV for the minority spin, which add in squares. In these sums the two spins have 0.17 and 0.20 states per eV and atom, with root-mean-square velocities of 10.4 and 5.07 × 10⁵ m/s. With one relaxation time, the current's spin polarisation is 55%, in favour of the majority spin."]}, "run_times": {"this_property": ["r²SCAN single point with band energies, 3 runs (4 atoms, 4,000 k-points, spin-polarised): from 20 s (bands at 349 k-points) to 36 s (bands at 320 k-points) on 16 vCPUs (Intel Xeon), summing to 85 s.", "BoltzTraP2, band interpolation and Boltzmann transport, 2 runs (4 atoms, 7 bands): 15 s (163 irreducible k-points) and 18 s (349 irreducible k-points) on 4 vCPUs (AMD EPYC).", "Together these used 25 vCPU-minutes."]}}